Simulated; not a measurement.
{"formula": "Be2GeSiP4", "space_group": "I-4", "property": "point defect", "of": {"defect": "Si on Be's site", "site": ["Be", "2a", 0, 0, 0]}, "method": {"name": "HSE06 supercell at one k-point, with the atoms held where r²SCAN left them after a search in PBEsol, and corrected for its size", "program": "VASP 6.6.1, with our DFT code for the band gap and the permittivities, and pydefect 0.10.1 for the correction", "known_error": "This sort of defect wasn't checked systematically, but donors' levels deeper than 0.1 eV were 0.3 eV from measured ones on average, and anion vacancies' 0.5 eV."}, "notes": ["Charges from +2 to 0 were calculated, in a supercell of 48 atoms whose images lie 9.6 Å apart. There, at one mean-value k-point, away from Γ, VASP relaxed nine defect structures with PBEsol, and then, with r²SCAN, the best at each charge that the defect held. A relaxation stops, often at its first step in the second functional, once it is predicted to gain under 4 meV more in the first or 8 meV in the second, and that gain is counted. One that runs out of steps may have up to 50 meV left. The size correction (after Kumagai and Oba) uses a static permittivity of 10.2 to 10.6 by axis. Of two sites it is on the one that is lowest at a charge of +2, by 0.03 eV in PBEsol. Its other charges were started only there, and on another site its levels may differ.", "Only the nearest neighbours are listed, so longer bonds may be left out."], "caution": "Some of these results are doubtful; see the notes after them.", "structure": {"cell": {"a": 5.152, "c": 10.293}, "sites": [["Be", "2a", 0, 0, 0], ["Be", "2c", 0, 0.5, 0.25], ["Ge", "2b", 0, 0, 0.5], ["Si", "2d", 0, 0.5, 0.75], ["P", "8g", 0.2306, 0.2437, 0.1274]], "relaxed_in": "r²SCAN", "starting_structure": "a calculated one from the Open Quantum Materials Database"}, "values": {"host_band_gap_eV": 1.58, "stable_charges": [2, 1, 0], "further_charges_may_be_stable": true, "transition_levels": [{"charges": "+2/+1", "above_valence_band_eV": null, "below_conduction_band_eV": null}, {"charges": "+1/0", "above_valence_band_eV": null, "below_conduction_band_eV": null}]}, "ground_state": {"method": "r²SCAN", "program": "our DFT code", "energy_above_hull_meV_per_atom": 0, "magnetic_order": "none"}, "notes_on_the_results": {"notes": ["VASP then ran HSE06 on three of the defect's structures and on the perfect cell, with the atoms held. Those are the states that were stable in r²SCAN or might become so, and the hybrid hasn't tested any other charge. The valence-band top is the perfect cell's highest level, moved by r²SCAN's step from its k-point to the true top, and the gap of 1.6 eV is HSE06's by our DFT code.", "A carrier is widely spread in the hybrid. In so small a cell its exchange with itself and the size correction then make its level too deep, so that isn't settled.", "As the Fermi level rises through the gap, the defect's charge goes from +2 to +1, then 0. (+2/+1) isn't settled, and came out 1.43 eV above the valence-band top and 0.15 eV below the conduction-band bottom. (+1/0) isn't settled: at a charge of 0, a further electron may well be held like the one before it, but this method can't show by how much. It isn't known whether the defect can turn negative.", "Counting from the valence-band top, the study from r²SCAN's energies, in the same gap, has (+2/+1) shallow, about 0.18 eV from the conduction-band bottom by a hydrogen-like model; (+1/0) shallow, about 0.044 eV from the conduction-band bottom by a hydrogen-like model.", "At a charge of +2, it has 4 P at 2.25 Å, where Be had 4 P at 2.17 Å. At a charge of +1, with one unpaired electron and 57% of the atoms' spin on six Ge, one P and one Si, it has 4 P at 2.26 to 2.28 Å, where Be had 4 P at 2.17 Å.", "At a charge of +1 a carrier has a wide orbital, which in so small a cell gains up to 0.16 eV too much by exchange with itself, so it may be bound that much less.", "These further numbers aren't settled. By HSE06's own states, at +2, +1 and 0, (+1/0) lies 0.14 eV inside the conduction band. The energy of so spread an electron depends on the cell. At its one k-point, the perfect crystal's lowest empty level lies 0.77 eV above the conduction-band bottom, and the electron gains up to 0.16 eV by exchange with itself.", "The remaining notes are on the crystal's structure and ground state.", "At its size, the gap in r²SCAN is typically 20 to 40% too narrow, by our tests, and can be under half the real one."]}, "run_times": {"this_property": ["Our DFT code, r²SCAN single point (8 atoms, 75 k-points): 7 s on 4 vCPUs (AMD EPYC).", "Our DFT code, HSE06 single point with band energies (8 atoms, 128 k-points, bands at 2 k-points): 36 s on 16 vCPUs (AMD EPYC).", "Our DFT code, r²SCAN single point with band energies (8 atoms, 128 k-points, bands at 4 k-points): 7 s on 4 vCPUs (AMD EPYC).", "Our DFT code, r²SCAN DFPT Γ-point phonons, permittivity and Born charges with their ground state (8 atoms, 128 k-points, 432-point k-mesh for the density and further k-points of its own for the field's response): 24 s on 16 vCPUs (AMD EPYC).", "pydefect, finite-size charge corrections, 8 runs: 2 to 3 s each on 4 vCPUs, summing to 22 s.", "Its runs, timed or not, include those on the perfect crystal, and the semilocal search for the defect's structures."]}}